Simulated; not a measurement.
{"material": "amorphous SiO₂/largely crystalline HfO₂ with an oxide layer of 50% Be and 50% Ga", "family": "dipole layers between amorphous silica and largely crystalline hafnia", "design": {"dopant": "Be", "codopant": "Ga", "share": 50}, "added_cations_1e14_per_cm2": {"Be": 3.63, "Ga": 3.63}, "method": "Learned potentials made this structure. NEP89 quenched the two films, and PET-MAD relaxed them, and then, with every mass set to 25 u, melted the middle of the stack at 5000 K, held it at 3200 K for 4.5 ps, cooled it to 1400 K in 9 ps and then to 100 K, and relaxed it. r²SCAN at 500 eV (PAW, Γ point, dipole correction) then relaxed it for up to 12 steps, towards 0.12 eV/Å. Atoms tagged 0 stayed where the potentials put them, and those tagged 2 moved as one body. The undoped stacks' and crystalline oxides' values were calculated beforehand in the DFT code, with the same PAW files. A threshold shift is the vacuum step of a blank, which is the same stack with a layer of HfO₂, less this stack's.", "check_against_measurements": "This method missed its check: for six elements, differences between mean shifts were 0.32 V off, where 0.25 was allowed and predicting no change gives 0.44. That supports a large change's direction, and not its size. The other quantities are unchecked. No measured shift was compared for Be. No measured shift was compared for Ga.", "limits": "There is no silicon channel, gate metal or fixed charge, and the layer was put at the interface by hand. The potentials have no explicit long-range electrostatics. PET-MAD's energies favour large dipoles more than r²SCAN's do, so it probably exaggerates differences between layers. The slab's free faces can set its gap. The melt's height is fixed by an assumed volume for each oxide, which the added thickness mostly repeats.", "note": "This is one small glass. Its step scatters from glass to glass by 0.6 to 1.2 V, depending on the layer, so only the mean of many is a prediction. A state's shares are as the DFT code divides it among the atoms, and another division would give other shares.", "zero_of_the_shifts": "The blank only adds HfO₂ to HfO₂, which should shift nothing, yet its vacuum step lies 0.26 ± 0.05 V from that of the stack with no layer, for an unknown cause. So the zero of these shifts is unsure by about that much, and those from the blank were mostly more negative than the measured ones.", "threshold_shift_of_all_cells_V": {"mean": 0.03, "standard_error": 0.076, "cells": 126, "mean_from_the_stack_with_no_layer": 0.293}, "r2SCAN": {"vacuum_step_hafnia_less_silica_eV": -3.086, "slab_gap_eV": 3.175, "highest_filled_state_shares": {"O": 0.93, "Si": 0.04, "Hf": 0.0, "Ga": 0.0, "Be": 0.02}, "lowest_empty_state_shares": {"O": 0.39, "Si": 0.0, "Hf": 0.61, "Ga": 0.0, "Be": 0.0}, "threshold_shift_V": 1.083, "largest_force_left_eV_per_angstrom": 0.115, "dopants": {"Be": {"effective_coordination_number": 3.32, "oxygen_bond_angstrom": 1.585, "share_of_its_oxygens_on_Si": 0.45, "share_of_its_oxygens_on_Hf": 0.45}, "Ga": {"effective_coordination_number": 3.83, "oxygen_bond_angstrom": 1.836, "share_of_its_oxygens_on_Si": 0.47, "share_of_its_oxygens_on_Hf": 0.27}}, "Si_O_Si_bridges": 41, "oxygens_on_one_Si": 14, "O_O_bonds": 0}, "structure_from_the_learned_potentials": {"cell_angstrom": [10.5, 10.5, 29.0], "elements": "O O Si O Si Si Si O O O O Si O O O O O O O Si O Si O Si O Si Si O O Si O Si O O O O O Si O O Si O Si Si O O Si O O O O Si Si O O O Si O Si O O O O O O O O Si O Si Si O Hf O O Hf O Hf O O Hf O Hf O O O O O Hf Hf O O Hf O O O O Hf O O Hf O O O O O O O Hf Hf O O O O Hf O Hf O Hf Hf O O Hf Hf Hf O O Hf O O Hf O Hf O O O O Hf O Hf O O O O Ga O Ga O O Ga O O O Be O O Be Ga O Be O Be", "tags": "011100011011011010010101011011011011110001000101111110110001100010011101221111111222212112211211212112111122122121222221122211212222211122112121111111111111111111", "positions_angstrom": [[1.367, 3.552, 9.378], [9.737, 7.587, 14.015], [6.849, 4.921, 9.925], [4.023, 4.21, 12.453], [2.68, 0.043, 7.583], [1.785, 3.06, 7.882], [7.221, 2.867, 6.267], [6.655, 0.196, 14.102], [8.974, 8.973, 11.271], [1.906, 1.447, 7.815], [6.459, 9.684, 11.695], [6.289, 9.328, 13.246], [5.672, 4.278, 8.97], [9.793, 0.772, 13.328], [4.89, 6.544, 13.25], [3.459, 10.0, 8.929], [4.204, 2.467, 17.579], [0.466, 3.497, 6.957], [2.461, 7.602, 8.909], [9.335, 1.725, 12.083], [6.526, 1.433, 5.866], [1.629, 2.009, 15.101], [8.234, 2.994, 7.619], [7.791, 9.97, 10.833], [9.153, 5.465, 6.889], [5.272, 5.232, 12.487], [6.989, 3.071, 16.67], [6.089, 9.77, 7.1], [8.28, 0.997, 11.133], [5.469, 1.147, 14.677], [8.081, 5.749, 9.208], [0.081, 8.666, 11.146], [10.467, 2.43, 11.237], [5.876, 3.805, 6.48], [1.805, 0.851, 13.987], [0.399, 7.135, 11.25], [5.911, 5.684, 11.035], [1.293, 3.381, 11.036], [10.291, 7.312, 8.202], [7.688, 7.738, 7.678], [4.943, 3.433, 7.791], [8.273, 3.684, 15.962], [8.811, 6.591, 8.01], [9.366, 3.856, 6.737], [3.839, 0.305, 6.436], [3.737, 8.35, 11.045], [5.399, 0.698, 6.832], [2.446, 2.431, 11.825], [8.468, 5.632, 12.985], [6.37, 4.265, 13.224], [7.207, 8.044, 13.539], [8.286, 6.915, 13.976], [7.813, 4.236, 12.533], [5.242, 8.067, 8.89], [7.719, 3.937, 10.938], [0.385, 2.975, 14.901], [3.756, 8.474, 9.461], [8.5, 3.417, 5.348], [6.584, 8.789, 8.267], [4.618, 1.699, 13.393], [1.216, 4.742, 11.821], [1.533, 9.385, 7.287], [3.312, 3.668, 7.58], [7.314, 9.8, 9.316], [5.978, 2.474, 15.524], [0.505, 9.265, 9.68], [5.182, 1.82, 8.022], [0.592, 10.296, 13.677], [8.613, 2.888, 13.097], [3.494, 2.809, 13.001], [1.046, 8.33, 8.466], [0.877, 9.519, 12.311], [8.411, 9.678, 22.118], [4.913, 0.614, 23.645], [3.309, 6.913, 18.06], [1.202, 0.374, 18.191], [3.125, 9.959, 18.184], [8.318, 5.574, 18.324], [8.458, 9.478, 19.89], [10.318, 9.424, 17.814], [10.357, 3.081, 19.518], [10.159, 5.546, 21.837], [1.407, 4.427, 22.122], [3.161, 0.29, 21.834], [3.16, 5.537, 21.827], [1.664, 1.826, 19.485], [10.161, 0.295, 21.826], [9.83, 1.378, 18.593], [1.3, 5.837, 17.859], [6.661, 7.013, 23.219], [1.409, 0.612, 23.646], [4.93, 1.569, 19.696], [4.839, 0.493, 17.917], [1.406, 3.054, 23.596], [3.223, 8.064, 15.433], [0.431, 9.543, 15.083], [4.906, 3.056, 23.6], [9.928, 8.023, 15.939], [3.159, 3.012, 21.64], [8.031, 6.644, 15.587], [6.386, 3.003, 19.545], [8.408, 5.866, 23.652], [4.711, 9.133, 13.633], [1.312, 9.514, 19.96], [9.829, 6.911, 17.8], [1.499, 4.275, 20.025], [10.16, 8.269, 21.639], [6.66, 8.267, 21.635], [6.8, 8.312, 19.483], [10.161, 7.016, 23.224], [4.91, 5.864, 23.641], [1.296, 7.014, 19.529], [10.161, 3.019, 21.638], [8.338, 3.953, 19.883], [3.161, 7.011, 23.215], [3.16, 8.263, 21.631], [10.162, 1.762, 23.22], [6.662, 0.294, 21.828], [6.661, 1.76, 23.224], [3.192, 3.152, 19.389], [7.019, 1.848, 17.842], [8.412, 0.612, 23.646], [1.41, 9.677, 22.117], [3.161, 1.76, 23.224], [10.084, 8.133, 19.512], [4.887, 4.238, 19.977], [8.41, 8.308, 23.592], [3.001, 8.312, 19.47], [4.91, 8.305, 23.589], [8.412, 3.054, 23.594], [4.91, 4.423, 22.121], [6.661, 5.542, 21.83], [8.411, 4.429, 22.124], [4.892, 8.911, 19.958], [6.515, 9.931, 18.227], [8.439, 6.83, 19.903], [1.412, 8.306, 23.59], [4.912, 9.677, 22.118], [2.476, 4.209, 17.672], [8.419, 0.112, 17.584], [1.412, 5.865, 23.648], [10.17, 4.483, 18.112], [6.655, 3.015, 21.643], [8.182, 8.892, 16.562], [4.308, 6.89, 16.446], [1.143, 6.687, 16.032], [3.725, 3.772, 16.336], [6.662, 4.234, 17.814], [5.588, 8.155, 16.082], [9.194, 2.439, 14.973], [4.601, 5.216, 15.883], [6.855, 7.0, 17.965], [1.72, 1.42, 16.591], [4.495, 9.0, 15.246], [8.723, 1.002, 15.933], [4.683, 0.231, 15.807], [7.053, 7.725, 16.44], [3.664, 7.78, 12.735], [2.094, 6.972, 13.32], [2.076, 7.235, 14.843], [2.923, 3.015, 14.681], [1.188, 6.233, 12.159]]}, "structure_after_r2SCAN": {"cell_angstrom": [10.5, 10.5, 29.0], "elements": "O O Si O Si Si Si O O O O Si O O O O O O O Si O Si O Si O Si Si O O Si O Si O O O O O Si O O Si O Si Si O O Si O O O O Si Si O O O Si O Si O O O O O O O O Si O Si Si O Hf O O Hf O Hf O O Hf O Hf O O O O O Hf Hf O O Hf O O O O Hf O O Hf O O O O O O O Hf Hf O O O O Hf O Hf O Hf Hf O O Hf Hf Hf O O Hf O O Hf O Hf O O O O Hf O Hf O O O O Ga O Ga O O Ga O O O Be O O Be Ga O Be O Be", "tags": "011100011011011010010101011011011011110001000101111110110001100010011101221111111222212112211211212112111122122121222221122211212222211122112121111111111111111111", "positions_angstrom": [[1.367, 3.552, 9.378], [9.569, 7.715, 13.937], [6.827, 4.962, 9.899], [3.965, 4.278, 12.233], [2.68, 0.043, 7.583], [1.785, 3.06, 7.882], [7.221, 2.867, 6.267], [6.547, 0.258, 14.045], [8.952, 9.105, 11.303], [1.906, 1.447, 7.815], [6.39, 9.738, 11.647], [6.167, 9.392, 13.184], [5.672, 4.278, 8.97], [9.74, 0.83, 13.215], [4.771, 6.589, 13.198], [3.459, 10.0, 8.929], [4.105, 2.664, 17.417], [0.466, 3.497, 6.957], [2.461, 7.602, 8.909], [9.229, 1.801, 12.014], [6.526, 1.433, 5.866], [1.557, 2.161, 14.923], [8.234, 2.994, 7.619], [7.738, 10.038, 10.824], [9.153, 5.465, 6.889], [5.191, 5.319, 12.388], [6.858, 3.22, 16.479], [6.089, 9.77, 7.1], [8.151, 1.088, 11.087], [5.359, 1.252, 14.527], [8.081, 5.749, 9.208], [0.028, 8.7, 11.134], [10.352, 2.51, 11.172], [5.876, 3.805, 6.48], [1.747, 0.945, 13.887], [0.245, 7.15, 11.235], [5.909, 5.784, 10.985], [1.202, 3.424, 11.0], [10.291, 7.312, 8.202], [7.688, 7.738, 7.678], [4.943, 3.433, 7.791], [8.169, 3.822, 15.818], [8.811, 6.591, 8.01], [9.366, 3.856, 6.737], [3.839, 0.305, 6.436], [3.714, 8.379, 11.036], [5.399, 0.698, 6.832], [2.347, 2.463, 11.75], [8.383, 5.674, 12.992], [6.256, 4.347, 13.176], [7.042, 8.082, 13.501], [8.145, 6.98, 13.933], [7.708, 4.298, 12.508], [5.242, 8.067, 8.89], [7.649, 3.968, 10.928], [0.318, 3.128, 14.702], [3.756, 8.474, 9.461], [8.5, 3.417, 5.348], [6.584, 8.789, 8.267], [4.56, 1.789, 13.219], [1.121, 4.772, 11.804], [1.533, 9.385, 7.287], [3.312, 3.668, 7.58], [7.314, 9.8, 9.316], [5.863, 2.595, 15.348], [0.505, 9.265, 9.68], [5.182, 1.82, 8.022], [0.543, 10.386, 13.583], [8.499, 2.939, 13.05], [3.442, 2.901, 12.838], [1.046, 8.33, 8.466], [0.877, 9.527, 12.284], [8.22, 9.899, 21.886], [4.722, 0.834, 23.413], [3.16, 7.075, 17.902], [1.032, 0.566, 17.991], [2.933, 10.134, 17.974], [8.13, 5.76, 18.072], [8.277, 9.685, 19.67], [10.16, 9.602, 17.64], [10.166, 3.267, 19.288], [9.968, 5.767, 21.605], [1.216, 4.648, 21.89], [2.97, 0.511, 21.602], [2.968, 5.758, 21.595], [1.484, 2.039, 19.268], [9.97, 0.516, 21.594], [9.656, 1.551, 18.418], [1.142, 5.979, 17.736], [6.47, 7.234, 22.987], [1.218, 0.833, 23.415], [4.747, 1.754, 19.524], [4.658, 0.656, 17.748], [1.216, 3.275, 23.364], [3.075, 8.197, 15.278], [0.365, 9.662, 15.007], [4.715, 3.276, 23.368], [9.806, 8.187, 15.827], [2.968, 3.232, 21.408], [7.878, 6.726, 15.551], [6.181, 3.201, 19.314], [8.217, 6.087, 23.421], [4.579, 9.243, 13.526], [1.129, 9.728, 19.754], [9.689, 7.071, 17.653], [1.312, 4.507, 19.775], [9.969, 8.49, 21.408], [6.469, 8.488, 21.404], [6.61, 8.499, 19.266], [9.97, 7.237, 22.992], [4.719, 6.085, 23.41], [1.124, 7.227, 19.359], [9.97, 3.24, 21.407], [8.149, 4.173, 19.658], [2.97, 7.232, 22.983], [2.969, 8.484, 21.399], [9.971, 1.983, 22.988], [6.471, 0.515, 21.596], [6.47, 1.981, 22.992], [3.016, 3.347, 19.165], [6.884, 2.018, 17.665], [8.22, 0.833, 23.414], [1.219, 9.898, 21.886], [2.97, 1.981, 22.992], [9.902, 8.322, 19.31], [4.699, 4.454, 19.753], [8.219, 8.528, 23.36], [2.82, 8.506, 19.254], [4.718, 8.526, 23.357], [8.221, 3.275, 23.362], [4.719, 4.643, 21.889], [6.47, 5.763, 21.598], [8.22, 4.65, 21.892], [4.706, 9.133, 19.739], [6.333, 10.119, 18.035], [8.25, 7.03, 19.684], [1.222, 8.527, 23.358], [4.721, 9.897, 21.886], [2.338, 4.378, 17.446], [8.251, 0.275, 17.428], [1.221, 6.086, 23.416], [9.992, 4.639, 17.875], [6.464, 3.236, 21.411], [8.028, 9.018, 16.46], [4.184, 7.039, 16.297], [0.996, 6.835, 15.916], [3.624, 3.94, 16.141], [6.486, 4.398, 17.586], [5.429, 8.349, 15.953], [9.135, 2.591, 14.871], [4.514, 5.38, 15.732], [6.608, 7.145, 17.808], [1.62, 1.636, 16.44], [4.327, 9.166, 15.114], [8.651, 1.142, 15.792], [4.506, 0.396, 15.655], [6.883, 7.888, 16.297], [3.542, 7.826, 12.709], [1.972, 6.994, 13.246], [1.927, 7.343, 14.734], [2.869, 3.143, 14.507], [1.073, 6.259, 12.113]]}, "run_times": ["melt and quench of 2 cells with the learned potential PET-MAD, 64 runs (162 atoms): 2,162 to 5,181 s each on 4 vCPUs (AMD EPYC, Intel Xeon).", "r²SCAN relaxation, 127 runs (162 atoms): 99 to 544 s each on 16 vCPUs (AMD EPYC, Intel Xeon).", "HSE06 single point, 4 runs (162 atoms): 390 to 727 s each on 16 vCPUs (AMD EPYC, Intel Xeon)."]}